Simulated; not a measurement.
{"formula": "ErRh2Si2", "space_group": "I4/mmm", "property": "surface energy and work function", "of": {"face": "(0 0 1)", "terminations": ["Er, with Si at 1.20 Å beneath it as cut", "Si, with 2 Rh at 1.27 Å beneath it as cut"]}, "method": {"name": "r²SCAN on a slab", "program": "our DFT code", "known_error": "In our r²SCAN tests, work functions were 0.2 eV too low on average and up to 0.7 (37 faces of 16 crystals), and five elements' mean surface energies within 21% of measurement; compounds' are untested."}, "notes": ["The surface stress is rough: in our test on one face of a metal, it went from 0.8 to 1.9 N/m with the mesh and the thickness.", "The cut breaks 24.7 Er–Rh (3.19 Å), 24.7 Er–Si (3.09 Å) and 6.2 Si–Si (2.40 Å) bonds per nm², for the two new faces together.", "The slab's two sides differ, so its energy and stress are their means, and any pair of numbers is in the order of the terminations.", "The slab is bare and stoichiometric. A learned potential (PET-OMat) chose its cut and starting positions, from which r²SCAN relaxed it, with its middle held. A reconstruction may have been missed, and no other thickness was tried.", "The remaining notes are on the crystal's structure and ground state.", "Er is calculated as trivalent, with its 4f electrons held in the core, so their moment and levels are left out. Its PAW file is pslibrary's, regenerated with an added f projector that was set by agreement with VASP."], "values": {"mean_surface_energy_J_per_m2": 1.72, "work_function_eV": [2.84, 4.67], "mean_tensile_surface_stress_averaged_over_directions_N_per_m": -0.2, "outer_atoms_move_out_from_slab_middle_A": [{"Er": -0.33}, {"Si": -0.16}]}, "structure": {"cell": {"a": 4.022, "c": 9.894}, "sites": [["Er", "2a", 0, 0, 0], ["Rh", "4d", 0, 0.5, 0.25], ["Si", "4e", 0, 0, 0.3785]], "relaxed_in": "r²SCAN", "starting_structure": "a calculated one from the Materials Project", "slab": {"atoms": 15, "thickness_A": 14.8, "surface_cell": {"a": 4.02, "b": 4.02, "gamma": 90.0}}}, "ground_state": {"method": "r²SCAN", "program": "our DFT code", "energy_above_hull_meV_per_atom": 0, "magnetic_order_without_4f_moments": "none"}, "notes_on_the_results": {"notes": ["Another cut of this face gives 1.79 J/m²."]}, "run_times": {"this_property": ["The learned potential PET-OMat, first guess at the structure, which DFT may not use (5 atoms): 9 s on 4 vCPUs (AMD EPYC).", "The learned potential PET-OMat, screening and relaxations of candidate slabs, 3 runs (at most 112 atoms): from 36 s (1 face) to 2.3 min (13 faces) on 16 vCPUs (AMD EPYC), summing to 3.5 min.", "Our DFT code, r²SCAN relaxation in a fixed cell (15 atoms, 81 k-points, cell with vacuum, 5 steps): 29 s on 4 vCPUs (Intel Xeon 6975P-C).", "Our DFT code, r²SCAN relaxation in a fixed cell (30 atoms, 45 k-points, cell with vacuum, 5 steps): 31 s on 16 vCPUs (AMD EPYC).", "Our DFT code, r²SCAN single point, 3 runs: from 17 s (5 atoms, 14×14×14 k-mesh) to 57 s (5 atoms, 2,548 k-points) on 4 vCPUs (Intel Xeon 6975P-C), summing to 1.9 min.", "Our DFT code, r²SCAN single point, 2 runs: 4 s (10 atoms, 1,372 k-points) and 4 s (30 atoms, 98 k-points, cell with vacuum) on one H100 GPU.", "Our DFT code, r²SCAN relaxation in a fixed cell, 3 runs (cell with vacuum): from 30 s (20 atoms, 81 k-points, 5 steps) to 50 s (30 atoms, 45 k-points, 6 steps) on 16 vCPUs (AMD EPYC), summing to 2.0 min.", "Our DFT code, r²SCAN single point, 4 runs: from 23 s (10 atoms, 1,512 k-points) to 68 s (40 atoms, 84 k-points, cell with vacuum) on 16 vCPUs (AMD EPYC), summing to 3.2 min.", "Our DFT code, r²SCAN single point (5 atoms, 3,528 k-points): 40 s on 4 vCPUs (AMD EPYC).", "Together these used 2.7 vCPU-hours and 8 s of an H100.", "These runs were for 5 cuts of its faces together."]}}